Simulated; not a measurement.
{"formula": "Sr2SiS4", "space_group": "P2_1/m", "property": "Seebeck coefficient against doping and temperature", "of": {"carriers": "holes"}, "method": {"name": "Boltzmann equation at a constant relaxation time, on HSE06's bands with spin–orbit coupling, as our own script fitted them to its levels and r²SCAN's", "program": "The DFT code and BoltzTraP2 26.3.1"}, "notes": ["BoltzTraP2 interpolated the bands from 307 k-points that symmetry leaves distinct, and misses further points near the edges by about 1 meV.", "Each mass is that of one parabolic band with as many holes and the same conductivity or Seebeck coefficient.", "While one sign of carrier conducts, the coefficient depends on how the relaxation time changes with energy, and not on its length. The second set of values has scattering in proportion to the density of states, which in doped crystals missed measurements by more, nearly always falling short, and sometimes had the wrong sign.", "The highest power factor is sought among the dopings of 10¹⁷ to 10²¹ per cm³ that give the coefficient the carriers' own sign, and leave the Fermi level within 0.5 eV of the gap.", "Doping only moves the Fermi level in the static crystal's bands, which is crude at 10²¹ per cm³. Phonon drag and polarons are left out, and whether the crystal can be so doped or so heated isn't calculated.", "The remaining notes are on the crystal's structure and ground state.", "The gap in r²SCAN is typically 20 to 30% too narrow, by our tests."], "caution": "Some of these results are doubtful; see the notes after them.", "values": {"net_doping_per_cm3": [1e+18, 1e+19, 1e+20, 1e+21], "seebeck_coefficient_microvolt_per_K": {"300 K": [590, 393, 205, 52], "600 K": [677, 479, 283, 110], "900 K": [730, 532, 335, 153]}, "seebeck_coefficient_with_scattering_by_density_of_states_microvolt_per_K": {"300 K": [514, 319, 146, 35], "600 K": [622, 424, 232, 66], "900 K": [674, 476, 280, 97]}, "seebeck_coefficient_by_axis_microvolt_per_K": {"best conducting": {"300 K": [595, 398, 210, 57], "600 K": [684, 486, 291, 117], "900 K": [737, 538, 342, 158]}, "second": {"300 K": [576, 378, 188, 17], "600 K": [640, 442, 245, 52], "900 K": [681, 482, 284, 95]}, "third": {"300 K": [549, 353, 182, 77], "600 K": [696, 499, 310, 157], "900 K": [790, 592, 397, 226]}}, "conductivity_over_relaxation_time_1e18_per_ohm_m_s": {"300 K": [0.023, 0.23, 2.2, 16], "600 K": [0.019, 0.18, 1.8, 15], "900 K": [0.015, 0.15, 1.5, 13]}, "conductivity_over_relaxation_time_by_axis_1e18_per_ohm_m_s": {"best conducting": {"300 K": [0.053, 0.53, 5.1, 40], "600 K": [0.045, 0.45, 4.4, 37], "900 K": [0.038, 0.38, 3.8, 34]}, "second": {"300 K": [0.015, 0.15, 1.4, 6.7], "600 K": [0.0097, 0.096, 0.91, 5.3], "900 K": [0.0065, 0.065, 0.62, 4.1]}, "third": {"300 K": [0.0015, 0.015, 0.12, 1.0], "600 K": [0.0011, 0.011, 0.11, 1.0], "900 K": [0.0011, 0.011, 0.11, 1.1]}}, "fermi_level_below_the_valence_band_top_eV": {"300 K": [-0.11, -0.05, 0.02, 0.15], "600 K": [-0.28, -0.17, -0.04, 0.13], "900 K": [-0.48, -0.3, -0.12, 0.1]}, "conductivity_mass_in_electron_masses": {"300 K": [1.2, 1.2, 1.3, 1.8], "600 K": [1.5, 1.5, 1.6, 1.9], "900 K": [1.8, 1.8, 1.9, 2.2]}, "seebeck_mass_in_electron_masses": {"300 K": [2.1, 2.1, 2.2, 1.7], "600 K": [2.1, 2.1, 2.1, 2.0], "900 K": [2.1, 2.1, 2.1, 2.1]}, "highest_power_factor_over_relaxation_time_1e10_W_per_m_K2_s": {"300 K": 9.9, "600 K": 20, "900 K": 30}, "doping_at_that_power_factor_per_cm3": {"300 K": 2e+20, "600 K": 4e+20, "900 K": 9e+20}, "seebeck_coefficient_at_that_power_factor_microvolt_per_K": {"300 K": 157, "600 K": 167, "900 K": 164}, "gap_of_these_bands_eV": 3.96}, "structure": {"cell": {"a": 6.602, "b": 6.659, "c": 8.261, "beta": 108.25}, "sites": [["Sr", "2e", 0.216, 0.25, 0.0482], ["Sr", "2e", 0.2751, 0.25, 0.5707], ["Si", "2e", 0.7788, 0.25, 0.2033], ["S", "2e", 0.5827, 0.25, 0.3644], ["S", "2e", 0.6134, 0.25, 0.9382], ["S", "4f", 0.0101, 0.5016, 0.737]], "relaxed_in": "r²SCAN", "starting_structure": "a calculated one from the Materials Project"}, "ground_state": {"method": "r²SCAN", "program": "dft", "energy_above_hull_meV_per_atom": 0, "magnetic_order": "none"}, "notes_on_the_results": {"notes": ["The bands are r²SCAN's, corrected by a fit to HSE06's own levels at 38 k-points. Near the edges the fit misses a point that is left out of it by about 3 meV, on average.", "The bands have a gap of 3.96 eV, against a gap of 3.40 eV in r²SCAN with spin–orbit coupling.", "Within 0.3 eV of their top, the valence bands have maxima at Γ (one valley) and at the zone-boundary point k = (0, 0, 0.5) (one valley, 0.28 eV lower). Here k is in the reciprocal axes of the conventional cell. Valleys with a barrier of under 15 meV between them count as one.", "The values without an axis are for grains of all orientations side by side. In so low a symmetry the axes are the conductivity's principal ones, which are found anew at each doping and temperature. It can conduct under 5% as well along the third as it does at best, so the coefficient there is of little use.", "The remaining notes are on the crystal's structure and ground state.", "Learned potentials relaxed some other structures of this formula and put them higher, and DFT didn't calculate them, so one may still be lower."], "on_the_method": {"known_error": "In our only tests with gaps over 1 eV in r²SCAN, on three oxides and TiCoSb, whose gaps reach 2.2 eV, it fell short of all 14 measured coefficients, typically by a third."}}, "run_times": {"this_property": ["r²SCAN+SOC single point with band energies, 7 runs (14 atoms, 24 k-points): from 10 s (bands at 8 k-points) to 46 s (bands at 88 k-points) on 16 vCPUs (AMD EPYC), summing to 3.4 min.", "Gaussian-process model of a hybrid's correction to the bands, 3 runs: 2 s each on 4 vCPUs (Intel Xeon), summing to 6 s.", "HSE06+SOC single point with band energies, 2 runs (14 atoms, 18 k-points, light settings): 2.3 min (bands at 12 k-points) and 3.2 min (bands at 18 k-points) on 16 vCPUs (AMD EPYC).", "BoltzTraP2, band interpolation and Boltzmann transport (14 atoms, 14 bands, 307 irreducible k-points): 4 s on 4 vCPUs (Intel Xeon).", "BoltzTraP2, band interpolation and search for valleys (14 atoms, 14 bands, 307 irreducible k-points): 3 s on 4 vCPUs (Intel Xeon).", "Together these used 2.4 vCPU-hours."]}}